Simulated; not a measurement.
{"material": "amorphous Ti₈₈Mg₁₂ oxide", "nominal_atomic_percent": {"Mg": 4.17, "O": 65.28, "Ti": 30.56}, "how_its_cells_were_made": "The learned potential PET-MAD-S 1.6 cooled 6 melts of about 99 atoms (starting temperature 2900 to 3300 K) at 64 to 72 K/ps, with its pressure corrected to DFT's, to 45% of their starting temperature, and then to 300 K in a few ps. VASP, in r²SCAN+rVV10 without spin, then relaxed each glass's atoms and volume at 0 K. Springs kept the hot anions from pairing. So fast a quench leaves more disorder than a real glass has, and the composition may really crystallise or unmix.", "cell": "Number 5 of 6. One cell's values scatter about the glass's.", "atoms_in_the_cell": {"Mg": 4, "O": 64, "Ti": 30}, "structure": {"method": "A learned potential's quench, last relaxed in r²SCAN+rVV10 by our DFT code.", "cubic_cell_side_angstrom": 10.327, "positions_angstrom": {"Mg": [[7.16, 5.84, 3.34], [8.46, 1.01, 2.46], [8.48, 7.82, 7.25], [4.31, 2.78, 7.12]], "O": [[8.31, 4.87, 1.88], [0.83, 4.73, 2.08], [4.31, 7.07, 9.33], [5.83, 6.85, 7.38], [4.84, 2.27, 3.39], [8.1, 6.5, 8.61], [2.96, 8.81, 1.05], [6.7, 5.31, 10.15], [1.21, 0.06, 2.14], [1.87, 9.46, 5.75], [3.89, 5.59, 6.62], [0.8, 8.14, 3.35], [1.98, 6.31, 5.01], [2.67, 2.47, 2.47], [7.72, 6.26, 6.04], [4.09, 7.86, 5.5], [7.27, 4.19, 4.81], [7.43, 9.13, 6.16], [5.43, 9.68, 4.68], [1.72, 6.86, 0.6], [9.91, 2.36, 2.32], [5.7, 4.77, 2.27], [9.34, 5.82, 4.05], [2.11, 7.43, 7.56], [9.89, 8.59, 0.65], [1.54, 1.63, 4.48], [6.15, 4.03, 7.67], [5.02, 3.48, 5.45], [5.83, 7.6, 0.85], [9.74, 8.97, 8.36], [3.01, 9.98, 3.73], [7.1, 8.66, 9.06], [3.8, 7.01, 2.68], [3.36, 5.05, 0.81], [7.77, 3.08, 9.86], [3.78, 1.34, 5.81], [2.88, 1.04, 0.42], [10.11, 0.67, 6.0], [9.98, 5.2, 9.98], [8.64, 3.9, 7.54], [5.15, 10.26, 9.9], [3.19, 2.36, 8.63], [7.83, 10.03, 1.1], [5.6, 1.64, 8.18], [9.82, 3.43, 4.84], [5.12, 2.84, 0.66], [5.6, 6.22, 4.6], [10.32, 0.84, 10.17], [7.26, 0.84, 4.04], [4.63, 9.32, 7.37], [5.17, 10.08, 2.14], [9.45, 10.18, 3.81], [10.03, 8.16, 5.94], [1.31, 3.04, 0.08], [1.96, 4.99, 8.63], [7.26, 2.65, 2.51], [7.01, 7.97, 3.4], [0.55, 2.42, 7.74], [7.86, 0.69, 8.61], [3.42, 4.49, 3.71], [2.21, 3.57, 6.0], [7.49, 1.84, 6.19], [0.12, 5.59, 6.46], [1.81, 10.24, 8.3]], "Ti": [[6.53, 8.95, 1.84], [1.16, 1.92, 1.54], [8.84, 4.85, 5.88], [8.35, 0.26, 5.4], [4.15, 3.9, 2.02], [0.3, 6.97, 4.74], [1.02, 8.93, 7.37], [0.92, 10.14, 4.24], [3.3, 2.67, 4.43], [4.03, 7.46, 7.47], [3.41, 10.33, 1.97], [6.34, 6.93, 9.36], [3.63, 6.98, 0.81], [7.37, 2.42, 7.98], [5.88, 5.1, 6.25], [6.07, 10.05, 8.41], [9.06, 9.92, 9.82], [8.42, 4.86, 9.22], [6.46, 2.53, 4.32], [1.47, 1.61, 8.99], [1.38, 4.97, 0.08], [1.04, 8.44, 1.51], [3.78, 9.87, 5.46], [0.59, 2.41, 5.88], [6.92, 3.75, 1.11], [1.97, 5.29, 6.87], [4.4, 1.63, 9.82], [3.71, 6.29, 4.29], [6.13, 8.12, 5.09], [9.73, 4.22, 2.87]]}}, "density": {"method": "The volume that VASP's r²SCAN+rVV10 gave after the learned potential's quench.", "known_error": "It was 4% from the measured density (root mean square) in 45 oxide glasses and dense films.", "g_per_cm3": 3.86}, "thermal_conductivity": {"method": "Calculated by the harmonic theory of Allen and Feldman, in r²SCAN+rVV10 without spin, by our plane-wave PAW DFT code. That relaxed the cell's atoms again at its volume, to 0.003 eV/Å, and found its force constants by perturbation theory, at 500 eV and Γ. They were interpolated to 4×4×4 wavevectors, with the long-ranged forces of the Born charges. A mode's diffusivity sums its couplings to the others by the heat flux, and we gave that sum's delta function a Gaussian's standard deviation of 1.3 meV, which is four spacings of the lower half of the modes. The modes have Bose–Einstein statistics, and the structure is frozen at every temperature. Anharmonicity, the long free paths of sound waves, any electrons' heat and a film's interfaces are left out.", "known_error": "It usually reads low, and it failed its check on films. For about 55 bulk oxide glasses at room temperature, it gave a median 0.8 of the measured value, and 0.65 to 1.1 for eight in ten. About a quarter of those were measured as diffusivities, which we multiplied by our own heat capacities. For 19 oxide and nitride films the median was 0.8 too, but that range was 0.5 to 1.6, and it predicted the changes between one laboratory's films no better than assuming none. In–Zn and In–Ga–Zn oxides read 0.45 to 0.75, and no oxide of Hf or Zr could be checked. Other temperatures are nearly unchecked, and the cold values can be much lower still, as Si₃N₄'s was at 100 K.", "cautions": ["Some of these results are doubtful; see the notes after them."], "at_300_k_w_per_m_k": 1.31, "along_x_y_and_z_at_300_k_w_per_m_k": [1.31, 1.28, 1.35], "by_temperature_w_per_m_k": {"100 K": 0.591, "150 K": 0.872, "200 K": 1.07, "250 K": 1.21, "300 K": 1.31, "400 K": 1.44, "500 K": 1.51, "600 K": 1.55}, "notes_on_the_results": {"cautions": ["In this cell, some interpolated modes away from Γ are imaginary, and are left out.", "In this cell, halving or doubling the Gaussian changes the value at 100 K by 17%."]}}, "dielectric_response": {"method": "Perturbation theory in r²SCAN+rVV10 by our DFT code, on a shifted 2×2×2 mesh, with the ions' part from the harmonic modes at Γ. One soft mode can dominate that part in a cell.", "known_error": "These weren't themselves checked against measurements. In 356 oxide cells both constants were a median 2% above those of a method in VASP, whose static constant erred by about 25% against measured oxides. That one was 1.6 to 1.8 times too high for five of nine films with much La or Zr, and only 0.4 to 0.6 of the four highest measured constants, those of Nb₂O₅, SrTa₂O₆, LaLuO₃ and a bismuth borate.", "electronic_dielectric_constant": 5.39, "static_dielectric_constant": 29.7, "mean_born_charges_e": {"Mg": 2.34, "O": -2.62, "Ti": 5.28}}, "run_times": ["r²SCAN+rVV10 relaxation, perturbation theory with a field and Allen–Feldman sums in our DFT code (98 atoms): 453 s on 16 vCPUs (AMD EPYC)."]}